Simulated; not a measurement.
{"formula": "PbFe(TeO3)2", "space_group": "C2/c", "property": "orbital make-up of the electronic states", "method": {"name": "r²SCAN+U+rVV10 (U = 2.5 eV on Fe), with Löwdin's projections of the states", "program": "our DFT code", "known_error": "In our tests on eleven compounds of Cr to Ni, VASP's U, which acts on other orbitals than our DFT code's, gave the d states 1 to 9 points more of the valence edge, in one made the lowest empty state another band's, and moved the d states' centre up by up to 0.4 eV and the anion's p down by up to 0.6 in the five where those were compared, while another choice of orbitals often changes a share by 10 to 60% of itself."}, "notes": ["Our DFT code projects the states on free atoms' orbitals, made orthogonal by Löwdin's method, and our own script averages over energy, so counts and shares are approximate.", "A shell's centre is the mean energy of the middle 80% of its filled states, over all its element's atoms, and its marks are the means around their 10% and 90% points. Its count includes its share of the bonds, so a formally empty shell has one too.", "What a shell has below the lowest energy that is counted, as in the 2s bands of N, O and F, is left out, so its count can be short.", "Energies are from the valence-band top, and states are counted down to −12 eV, or −17 for Pb 6s and Te 5s. A shell may have gaps between its marks, so its centre is a mean and needn't be a level. Weight in a distant band can pull a mark far out, and the centre too.", "The U lowers the filled states of the shell that it acts on and raises the empty ones, so these figures depend on its size.", "The shares of the highest filled and the lowest empty state are means over any states that are degenerate with them. Those within 0.3 eV can differ, since a flatter band nearby can outweigh that state.", "The rest of the states lies in shells that aren't named, such as most elements' outer s, or in no orbital, as between the atoms. Most metals' empty p shells aren't projected on, so their neighbours' counts and shares take in part of that weight.", "These states are calculated without spin–orbit coupling, which would split Pb 6p and Te 5p.", "The remaining notes are on the crystal's structure and ground state.", "In our tests on oxides, the gap in r²SCAN with a U missed measured ones by 0.5 eV on average, and was about as often too wide as too narrow.", "r²SCAN+U+rVV10 can choose the wrong magnetic order, or give one to a crystal that really has none."], "caution": "The crystal's structure or ground state is in some doubt; see the notes after the results.", "values": {"filled_shells": {"Pb 6s": {"electrons_per_atom": 1.9, "centre_eV": -6.28, "lower_mark_eV": -8.2, "upper_mark_eV": -1.5}, "Pb 6p": {"electrons_per_atom": 0.9, "centre_eV": -4.32, "lower_mark_eV": -6.6, "upper_mark_eV": -2.4}, "Fe 3d": {"electrons_per_atom": 6.1, "centre_eV": -3.43, "lower_mark_eV": -6.2, "upper_mark_eV": -0.4}, "Te 5s": {"electrons_per_atom": 1.3, "centre_eV": -9.27, "lower_mark_eV": -11.0, "upper_mark_eV": -2.1}, "Te 5p": {"electrons_per_atom": 2.0, "centre_eV": -5.26, "lower_mark_eV": -7.0, "upper_mark_eV": -2.2}, "O 2p": {"electrons_per_atom": 5.0, "centre_eV": -3.75, "lower_mark_eV": -7.1, "upper_mark_eV": -1.7}}, "shares_within_0.3_eV_of_the_valence_band_top_percent": {"Fe 3d": 81, "O 2p": 11, "Te 5p": 1, "Pb 6p": 1, "the rest": 6}, "shares_within_0.3_eV_of_the_conduction_band_bottom_percent": {"Te 5p": 47, "O 2p": 17, "Pb 6p": 9, "Fe 3d": 4, "Te 5s": 1, "the rest": 22}, "shares_of_the_highest_filled_state_percent": {"Fe 3d": 77, "O 2p": 14, "Te 5p": 1, "Pb 6p": 1, "the rest": 6}, "shares_of_the_lowest_empty_state_percent": {"Te 5p": 49, "O 2p": 15, "Pb 6p": 12, "Fe 3d": 3, "the rest": 20}, "other_spins_edge_below_the_valence_band_top_eV": 0.58, "other_spins_edge_above_the_conduction_band_bottom_eV": 0.05, "top_and_bottom_have_opposite_spins": false}, "structure": {"cell": {"a": 9.29, "b": 12.361, "c": 5.969, "beta": 97.62}, "sites": [["Pb", "4e", 0, 0.1228, 0.25], ["Fe", "4e", 0, 0.736, 0.25], ["Te", "8f", 0.205, 0.4009, 0.2294], ["O", "8f", 0.1016, 0.2911, 0.0518], ["O", "8f", 0.1553, 0.1879, 0.61], ["O", "8f", 0.1768, 0.0423, -0.0271]], "relaxed_in": "r²SCAN+U+rVV10 (U = 2.5 eV on Fe)", "starting_structure": "a calculated one from the Alexandria database"}, "ground_state": {"method": "r²SCAN+U+rVV10", "program": "our DFT code", "energy_above_hull_meV_per_atom": 107, "magnetic_order": "ferromagnetic", "kind_of_order_is_decided_in_this_method": false}, "notes_on_the_results": {"notes": ["The remaining notes are on the crystal's structure and ground state.", "The crystal's strongest bonds, judged by their lengths, formed layers before its relaxation, and now form a three-dimensional network.", "The magnetic order is undecided, since the lowest states are too close to rank with confidence.", "The gap depends on the order: in r²SCAN+U+rVV10 and on the same k-points, another state, with opposed spins and no net moment, has a gap that is 0.05 eV wider.", "The electrons with a U may settle in several states, and this is the lowest that a search found in this cell."]}, "run_times": {"this_property": ["Our DFT code, r²SCAN+U+rVV10 single point with density of states (20 atoms, 80 k-points, 640-point k-mesh for the density of states, spin-polarised): 3.0 min on 16 vCPUs (Intel Xeon)."]}}